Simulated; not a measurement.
{"formula": "Ba2Pd4GaSb3", "space_group": "P-4m2", "property": "plasma frequency and Fermi velocity", "method": {"name": "r²SCAN", "program": "The DFT code and BoltzTraP2 26.3.1", "known_error": "In our tests on 28 metals, its plasma frequencies missed the measured ones by 13% in the median and were mostly too high, most of all in the magnets Fe and FeSn, at 1.7 and 2.6 times the measured."}, "notes": ["BoltzTraP2 interpolated the bands from 228 irreducible k-points. The sums over the Fermi surface are at 300 K, without spin–orbit coupling. The plasma frequency is Drude's, unscreened. All electrons are taken to have one mean free path λ, which isn't calculated. Correlations that make electrons heavier are left out."], "structure": {"cell": {"a": 4.704, "c": 10.718}, "sites": [["Ba", "2g", 0, 0.5, 0.2499], ["Pd", "1a", 0, 0, 0], ["Pd", "1b", 0.5, 0.5, 0], ["Pd", "2g", 0, 0.5, 0.6183], ["Ga", "1c", 0.5, 0.5, 0.5], ["Sb", "1d", 0, 0, 0.5], ["Sb", "2g", 0, 0.5, 0.8745]], "relaxed_in": "r²SCAN", "starting_structure": "a calculated one from the Alexandria database"}, "values": {"plasma_frequency_eV": 4.06, "rms_fermi_velocity_1e5_m_per_s": 5.19, "resistivity_times_mean_free_path_1e-16_ohm_m2": 16.4, "lowest_plasma_frequency_eV": 2.57, "highest_plasma_frequency_eV": 4.63, "resistivity_times_mean_free_path_along_best_axis_1e-16_ohm_m2": 12.7, "resistivity_times_mean_free_path_along_worst_axis_1e-16_ohm_m2": 40.3}, "ground_state": {"method": "r²SCAN", "program": "dft", "energy_above_hull_meV_per_atom": 36, "magnetic_order": "none"}, "notes_on_the_results": {"notes": ["The plasma frequency is 4.63 eV in the ab plane and 2.57 along c, with a root mean square of 4.06. On their own k-mesh, these sums have 0.56 states per eV and atom at the Fermi level.", "The resistivity times λ is 12.7 × 10⁻¹⁶ Ω m² in the ab plane and 40.3 along c, with a harmonic mean of 16.4."]}, "run_times": {"this_property": ["r²SCAN single point with band energies (10 atoms, 196 k-points, bands at 40 k-points): 26 s on 4 vCPUs (AMD EPYC).", "r²SCAN single point with band energies, 4 runs (10 atoms, 196 k-points): from 19 s (bands at 98 k-points) to 42 s (bands at 320 k-points) on 16 vCPUs (AMD EPYC), summing to 2.2 min.", "BoltzTraP2, band interpolation and Boltzmann transport, 3 runs (10 atoms, 6 bands): from 5 s (40 irreducible k-points) to 6 s (228 irreducible k-points) on 4 vCPUs (AMD EPYC), summing to 16 s.", "Together these used 37 vCPU-minutes."]}}